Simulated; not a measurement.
{"formula": "ThTeO5", "space_group": "C2/c", "property": "electric field gradients and quadrupole couplings", "method": {"name": "r²SCAN", "program": "dft", "known_error": "In our tests on 74 crystals, 83 quadrupole couplings of various elements lay typically 10% from the measured ones, and within 25% four times in five, though small ones can be far off."}, "notes": ["The gradients are for atoms at rest. Vzz is the tensor's principal value of largest size. A coupling is the size of eQVzz/h, for the isotope's tabulated quadrupole moment Q (Stone, IAEA, INDC(NDS)-0833, 2021). A site's number counts its element's sites in the structure's order.", "Spin–orbit coupling is left out, which can move the gradients at and beside Th and Te. In our tests it moved some heavy elements' by next to nothing, and Bi's in Bi₂Se₃ by over half.", "We haven't compared a gradient at Th with measurement, so the known error doesn't cover it.", "The remaining notes are on the crystal's structure and ground state.", "The gap in r²SCAN is typically 20 to 30% too narrow, by our tests."], "structure": {"cell": {"a": 9.019, "b": 6.597, "c": 7.726, "beta": 115.39}, "sites": [["Th", "4e", 0, 0.4611, 0.25], ["Te", "4a", 0, 0, 0], ["O", "4e", 0, 0.076, 0.25], ["O", "8f", 0.009, 0.2888, 0.9723], ["O", "8f", 0.2288, 0.0153, 0.6168]], "relaxed_in": "r²SCAN", "starting_structure": "a guess, made by putting other elements into another crystal's structure, and relaxing or resizing it with learned potentials"}, "values": {"sites": {"Th": {"Vzz_1e21_V_per_m2": -11.9, "asymmetry": 0.79, "isotope": "229Th", "quadrupole_coupling_size_MHz": 895, "highest_NQR_line_MHz": 245}, "Te": {"Vzz_1e21_V_per_m2": 22.4, "asymmetry": 0.75}, "O1": {"Vzz_1e21_V_per_m2": 13.5, "asymmetry": 0.65, "Vzz_axis": "along c", "isotope": "17O", "quadrupole_coupling_size_MHz": 8.36, "highest_NQR_line_MHz": 2.34}, "O2": {"Vzz_1e21_V_per_m2": 11.1, "asymmetry": 0.39, "Vzz_axis": "along b (towards a neighbouring Te)", "isotope": "17O", "quadrupole_coupling_size_MHz": 6.9, "highest_NQR_line_MHz": 2.01}, "O3": {"Vzz_1e21_V_per_m2": 13.1, "asymmetry": 0.06, "Vzz_axis": "towards a neighbouring Te", "isotope": "17O", "quadrupole_coupling_size_MHz": 8.13, "highest_NQR_line_MHz": 2.44}}}, "ground_state": {"method": "r²SCAN", "program": "dft", "energy_above_hull_meV_per_atom": 0, "magnetic_order": "none"}, "notes_on_the_results": {"notes": ["By Löwdin's projections, O1's p orbital along the axis of Vzz holds 1.47 electrons, and the two across it 1.80 each on average; O2's p orbital along the axis of Vzz holds 1.48 electrons, and the two across it 1.76 each on average; O3's p orbital along the axis of Vzz holds 1.43 electrons, and the two across it 1.79 each on average. These counts move charge from anions to cations, so they compare only between sites with like neighbours, and to about 0.03 electron. In our tests such counts followed large changes of a gradient, but not always those of about 10%."]}, "run_times": {"this_property": ["r²SCAN single point with electric field gradients (14 atoms, 196 k-points): 23 s on 4 vCPUs (Intel Xeon).", "r²SCAN single point (14 atoms, 196 k-points): 39 s on 4 vCPUs (Intel Xeon).", "Together these used 4.1 vCPU-minutes."]}}